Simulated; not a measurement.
{"formula": "Zr2PtAl3", "space_group": "R-3m", "property": "plasma frequency and Fermi velocity", "method": {"name": "r²SCAN", "program": "The DFT code and BoltzTraP2 26.3.1", "known_error": "In our tests on 28 metals, its plasma frequencies missed the measured ones by 13% in the median and were mostly too high, most of all in the magnets Fe and FeSn, at 1.7 and 2.6 times the measured."}, "notes": ["BoltzTraP2 interpolated the bands from 290 irreducible k-points. The sums over the Fermi surface are at 300 K, without spin–orbit coupling. The plasma frequency is Drude's, unscreened. All electrons are taken to have one mean free path λ, which isn't calculated. Correlations that make electrons heavier are left out.", "These are the figures of the magnetic order that is given, and can change much with that order."], "caution": "The crystal's structure or ground state is in some doubt; see the notes after the results.", "structure": {"cell": {"a": 5.313, "c": 12.693}, "sites": [["Zr", "6c", 0, 0, 0.3742], ["Pt", "3a", 0, 0, 0], ["Al", "9d", 0.5, 0, 0.5]], "relaxed_in": "r²SCAN", "starting_structure": "a calculated one from the Alexandria database"}, "values": {"plasma_frequency_eV": 2.08, "rms_fermi_velocity_1e5_m_per_s": 3.36, "resistivity_times_mean_free_path_1e-16_ohm_m2": 41.0, "lowest_plasma_frequency_eV": 1.67, "highest_plasma_frequency_eV": 2.26, "resistivity_times_mean_free_path_along_best_axis_1e-16_ohm_m2": 36.4, "resistivity_times_mean_free_path_along_worst_axis_1e-16_ohm_m2": 55.3}, "ground_state": {"method": "r²SCAN", "program": "dft", "energy_above_hull_meV_per_atom": 0, "magnetic_order": "antiferromagnetic"}, "notes_on_the_results": {"notes": ["The plasma frequency is 2.26 eV in the ab plane and 1.67 along c, with a root mean square of 2.08. On their own k-mesh, these sums have 0.25 states per eV and atom at the Fermi level.", "The resistivity times λ is 36.4 × 10⁻¹⁶ Ω m² in the ab plane and 55.3 along c, with a harmonic mean of 41.0.", "The remaining notes are on the crystal's structure and ground state.", "Only some starts reach its moments, and DFT often gives such a metal moments that the real one lacks, so this one's may not be real.", "A first run with spin–orbit coupling lost most or all of the spin moments, or their order. So the values with the coupling are from a repeat from larger moments, which ended with a free energy 2.3 meV per atom lower. The first runs, with the coupling and without it, were on the DFT code, and the repeats on 0.2.0."]}, "run_times": {"this_property": ["r²SCAN single point with band energies, 5 runs (12 atoms, 512 k-points, spin-polarised): from 16 s (bands at 132 k-points) to 33 s (bands at 290 k-points) on 16 vCPUs (AMD EPYC), summing to 2.2 min.", "BoltzTraP2, band interpolation and Boltzmann transport, 3 runs (12 atoms): from 4 s (12 bands, 132 irreducible k-points) to 7 s (12 bands, 48 irreducible k-points) on 4 vCPUs (Intel Xeon), summing to 16 s.", "Together these used 37 vCPU-minutes."]}}